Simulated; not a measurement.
{"formula": "ErBi2O4Cl", "space_group": "P4/mmm", "property": "point defect", "of": {"defect": "Er vacancy"}, "method": {"name": "HSE06 supercell at one k-point, with the atoms held where r²SCAN left them after a search in PBEsol, and corrected for its size", "program": "VASP 6.6.1, with our DFT code for the band gap and the permittivities, and pydefect 0.10.1 for the correction", "known_error": "This sort of defect wasn't checked systematically, but donors' levels deeper than 0.1 eV were 0.3 eV from measured ones on average, and anion vacancies' 0.5 eV; it binds localised holes less deeply than our study in r²SCAN, by up to 2 eV in the widest gaps."}, "notes": ["Charges from +3 to −3 were calculated, in a supercell of 64 atoms whose images lie 10.9 Å apart. There, at one mean-value k-point, away from Γ, VASP relaxed 42 defect structures with PBEsol, and then, with r²SCAN, the best at each charge that the defect held. A relaxation stops, often at its first step in the second functional, once it is predicted to gain under 4 meV more in the first or 8 meV in the second, and that gain is counted. One that runs out of steps may have up to 50 meV left. The size correction (after Kumagai and Oba) uses a static permittivity of 17 to 27 by axis.", "At a charge of −1 or above, the vacancy's holes can bond the anions around it in many ways. So further starting structures brought those anions together, or moved one towards the empty site. The most promising new structures, if any, were also relaxed in r²SCAN, and count where it finds them clearly lower. A still lower one isn't ruled out.", "Each charge's spin was chosen at a k-point that splits degenerate levels, and in PBEsol unless another came close there, so a higher one may be the true one. Only the nearest neighbours are listed, so longer bonds may be left out.", "In such a compound of Bi, HSE06's gap may be too wide as well as too narrow, and the levels' depths err with it.", "The remaining notes are on the crystal's structure and ground state.", "Er is calculated as trivalent, with its 4f electrons held in the core, so their moment and levels are left out. Its PAW file is pslibrary's, regenerated with an added f projector that was set by agreement with VASP.", "The gap in r²SCAN is typically 20 to 30% too narrow, by our tests.", "With spin–orbit coupling a gap in r²SCAN is usually too narrow, so it needn't be nearer the real one than the gap without.", "The ground state's values with spin–orbit coupling are our DFT code's without it, plus the changes that VASP finds in r²SCAN, since our DFT code can't add it with our PAW files that hold 4f electrons in the core."], "caution": "Some of these results are doubtful; see the notes after them.", "structure": {"cell": {"a": 3.84, "c": 8.956}, "sites": [["Er", "1a", 0, 0, 0], ["Bi", "2h", 0.5, 0.5, 0.2761], ["O", "4i", 0, 0.5, 0.1513], ["Cl", "1b", 0, 0, 0.5]], "relaxed_in": "r²SCAN", "starting_structure": "a measured one from the Crystallography Open Database"}, "values": {"host_band_gap_eV": 2.45, "stable_charges": [3, 1, -3], "further_charges_may_be_stable": true, "transition_levels": [{"charges": "+3/+1", "above_valence_band_eV": null, "below_conduction_band_eV": null}, {"charges": "+1/-3", "above_valence_band_eV": null, "below_conduction_band_eV": null}]}, "ground_state": {"method": "r²SCAN", "program": "our DFT code", "energy_above_hull_meV_per_atom": 0, "magnetic_order_without_4f_moments": "none"}, "notes_on_the_results": {"notes": ["VASP then ran HSE06 on six of the defect's structures and on the perfect cell, with the atoms held. Those are the states that were stable in r²SCAN or might become so. The valence-band top is the perfect cell's highest level, moved by r²SCAN's step from its k-point to the true top, and the gap of 2.4 eV is HSE06's by our DFT code. These values leave out spin–orbit coupling, which narrows the ground state's gap by 0.16 eV. The 4f electrons of Er are held in the core, so any band edge, level or trapping that they would bring is left out.", "A hybrid can put a charge's structures and spins in another order than r²SCAN does, and tends to favour bonds between anions. So any other one that r²SCAN had relaxed was to be repeated too, if by r²SCAN's differences of energy it would come within 0.2 eV of being stable in HSE06, within 0.5 eV at a charge that HSE06 hadn't yet run, or within 0.8 eV where it has more such bonds than r²SCAN's choice. That added three runs, at a charge of +2 and +1, but none of them changes the stable states. Two further states at a charge of +2 were left out, since r²SCAN holds their carriers only loosely. One of them may be stable all the same.", "As the Fermi level rises through the gap, the defect's charge goes from +3 to +1, then −3.", "At a charge of −3, its 8 nearest O (at first 2.35 Å away) move about 0.2 Å outwards. At a charge of +1, with two unpaired electrons and 85% of the atoms' spin on two O, its 8 nearest O (at first 2.35 Å away) move by up to 0.2 Å outwards and 0.8 Å inwards, and two O have formed a bond of 1.25 Å. At a charge of +3, one O atom nearby moves 1.5 Å towards the site, and then has 2 O at 1.38 to 1.64 Å, while one other O atom moves 1.4 Å, and 4 atoms have between them formed 2 O–O bonds of 1.38 Å.", "At a charge of +1, HSE06 leaves a force of 1.9 eV/Å, net of any in the perfect cell, on an atom, so that state might gain up to some tenths of an eV by relaxing. With self-interaction taken out, the study in r²SCAN traps a hole 1.12 eV from the valence-band top, at a charge of −2. Methods can differ by half an eV or more on such a carrier, even on one structure.", "The study in r²SCAN has these doubts, which the hybrid hasn't tested. With the Fermi level at the valence-band top, Bi on Er's site and a distant vacancy of Bi together may cost less, so there this vacancy may turn into such a pair.", "Separate calculations, on this crystal or similar ones, suggest that, at a charge of +3, +1, 0, −1, −2 or −3, the vacancy may have a lower structure than this search found, in which an atom of another element has left its own site for the empty one. So the values that this is estimated to change most aren't given, and others may be off by some tenths of an eV. The other values and notes are for the structures that were found, which may persist behind a barrier that wasn't calculated.", "The remaining notes are on the crystal's structure and ground state.", "The ground state's band edges weren't searched for again with spin–orbit coupling, so its gap with that may be too wide."]}, "run_times": {"this_property": ["Our DFT code, r²SCAN single point, 2 runs (8 atoms): 7 s (72 k-points) and 8 s (294 k-points) on 4 vCPUs (AMD EPYC).", "Our DFT code, HSE06 single point with band energies (8 atoms, 72 k-points, bands at 2 k-points): 31 s on 16 vCPUs (AMD EPYC).", "Our DFT code, r²SCAN single point with band energies (8 atoms, 128 k-points, bands at 4 k-points): 10 s on 4 vCPUs (AMD EPYC).", "Our DFT code, r²SCAN DFPT Γ-point phonons, permittivity and Born charges with their ground state (8 atoms, 100 k-points, 400-point k-mesh for the field's response in a reduced basis, 1,176-point k-mesh for the sum of the electric susceptibility): 99 s on 16 vCPUs (AMD EPYC).", "pydefect, finite-size charge corrections, 64 runs: 1 to 5 s each on 4 vCPUs, summing to 2.5 min.", "Its runs, timed or not, include those on the perfect crystal, and the semilocal search for the defect's structures."]}}